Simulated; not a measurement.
{"formula": "Na3Ca3InP4", "space_group": "P6_3mc", "property": "spin–orbit splittings at the band edges", "method": {"name": "r²SCAN with spin–orbit coupling", "program": "dft", "known_error": "In our tests on 11 semiconductors with no atom heavier than tellurium, r²SCAN's split-off energies were typically 5% under the measured ones (in Carrier and Wei, arXiv:cond-mat/0403409), while its gaps are usually too narrow, and its spin splittings have had only one test against measurement (Sakano et al., arXiv:1205.3005)."}, "notes": ["The bands, and so the gap, were made self-consistent with spin–orbit coupling, with no atom moved.", "The remaining notes are on the crystal's structure and ground state.", "The gap in r²SCAN is typically 20 to 30% too narrow, by our tests."], "values": {"r²SCAN_gap_without_the_coupling_eV": 1.3, "r²SCAN_gap_with_the_coupling_eV": 1.3, "valence_top_at": "Γ", "conduction_bottom_at": "Γ", "valence_spin_splitting_meV": 0, "valence_spin_splitting_coefficient_α_eV_Å": "under 0.05", "conduction_spin_splitting_meV": 0, "conduction_spin_splitting_coefficient_α_eV_Å": "under 0.05"}, "structure": {"cell": {"a": 9.354, "c": 7.103}, "sites": [["Na", "6c", 0.1364, 0.8636, 0], ["Ca", "6c", 0.472, 0.528, 0.3372], ["In", "2b", "1/3", "2/3", 0.7171], ["P", "2b", "1/3", "2/3", 0.0799], ["P", "6c", 0.1862, 0.8138, 0.5988]], "relaxed_in": "r²SCAN", "starting_structure": "a measured one from the Crystallography Open Database"}, "ground_state": {"method": "r²SCAN", "program": "dft", "energy_above_hull_meV_per_atom": 5, "magnetic_order": "none"}, "notes_on_the_results": {"notes": ["Without the coupling, the valence edge at Γ has three levels within 268 meV. With it, the second pair of levels there lies 256 meV lower than the first, and the third 287 meV lower. The closest fit to one threefold level has a split-off energy of 45 meV. That doesn't count as a value, since unrelated levels can fit so small an energy by chance.", "Without the coupling, the conduction edge isn't a threefold level that lies clear of the other bands, so it gets no split-off energy.", "Spins at the valence edge: the band's two branches lie within 1 meV of each other. Near Γ they have no splitting that is linear in k, or one with a coefficient under 0.05 eV Å. The fit gives about 0.011, which is too small to be resolved here.", "Spins at the conduction edge: the band's two branches lie within 1 meV of each other. Near Γ they have no splitting that is linear in k, or one with a coefficient under 0.05 eV Å."]}, "run_times": {"this_property": ["r²SCAN+SOC single point with band energies (22 atoms, 36 k-points, with a search for the band edges over many further k-points): 1.8 min on 16 vCPUs (AMD EPYC)."]}}